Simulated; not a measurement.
{"formula": "NaPrS2", "space_group": "R-3m", "property": "effective masses", "method": {"name": "r²SCAN without spin–orbit coupling or phonons, as the bare bands' conductivity masses, averaged over each edge's carriers at 300 K", "program": "Our DFT code and BoltzTraP2 26.3.1", "known_error": "We have no test with 4f electrons in the core, and in our tests against HSE06 with spin–orbit coupling, r²SCAN's mean masses were 8% off for the electrons of 12 semiconductors and 13% off for the holes of nine, which were mostly too light."}, "notes": ["A carrier's mass is the harmonic mean over directions.", "The distance to the next band is the least at one k-point, among the states within 0.1 eV of the edge.", "Real 4f levels, which are left out, can lie within the gap, and then take the place of a band edge.", "Coordinates of k are in the reciprocal axes of the conventional cell.", "The remaining notes are on the crystal's structure and ground state.", "Pr is calculated as trivalent, with its 4f electrons held in the core, so their moment and levels are left out. Its PAW file is pslibrary's, regenerated with an added f projector that was set by agreement with VASP.", "The gap in r²SCAN is usually too narrow, but the 4f levels that are left out, above all Pr's and Tb's, can really lie inside a wide gap, and make the real one narrower still."], "caution": "The crystal's structure or ground state is in some doubt; see the notes after the results.", "structure": {"cell": {"a": 4.159, "c": 19.965}, "sites": [["Na", "3a", 0, 0, 0], ["Pr", "3b", 0, 0, 0.5], ["S", "6c", 0, 0, 0.2457]], "relaxed_in": "r²SCAN", "starting_structure": "a calculated one from the Materials Project"}, "values": {"electron_mass_mₑ": 0.55, "electron_masses_by_direction_mₑ": {"in the ab plane": 0.5, "along c": 0.67}, "electron_density_of_states_mass_mₑ": 1.3, "effective_density_of_conduction_states_at_300_K_per_cm3": 3.9e+19, "conduction_bottom_at": "zone-boundary point k = (0, 0.5, 1)", "distance_to_the_next_conduction_band_eV": 2.54, "hole_mass_mₑ": 1.5, "hole_masses_by_direction_mₑ": {"in the ab plane": 2.3, "along c": 0.83}, "hole_density_of_states_mass_mₑ": 4.1, "effective_density_of_valence_states_at_300_K_per_cm3": 2.1e+20, "valence_top_at": "near k = (0.04, 0.07, 0.07)", "distance_to_the_next_valence_band_eV": 0.0}, "ground_state": {"method": "r²SCAN", "program": "our DFT code", "energy_above_hull_meV_per_atom": 0, "magnetic_order_without_4f_moments": "none"}, "notes_on_the_results": {"notes": ["The remaining notes are on the crystal's structure and ground state.", "Only estimates put some other structures of this formula higher, so one may still be lower. They rest on stored DFT results in our DFT code's r²SCAN+rVV10, shifted by a fit to the scale of our DFT code's r²SCAN. Only the shift depends on structures that a learned potential relaxed."]}, "run_times": {"this_property": ["Our DFT code, r²SCAN single point with band energies, 7 runs (4 atoms, 108 k-points): from 6 s (bands at 1 k-point) to 13 s (bands at 320 k-points) on 4 vCPUs (Intel Xeon), summing to 71 s.", "BoltzTraP2, band interpolation and Boltzmann transport (4 atoms, 4 bands, 710 irreducible k-points): 31 s on 4 vCPUs (Intel Xeon).", "Together these used 6.8 vCPU-minutes."]}}